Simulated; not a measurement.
{"material": "amorphous TiO₂ on InGaAs₂", "family": "amorphous insulators on silicon, germanium and other cubic channels", "design": {"channel": "InGaAs2", "host": "Ti", "guest": null, "share": 0.5, "nitrogen": 0}, "what": "one periodic stack of amorphous TiO₂ and InGaAs₂(001), with two interfaces", "formula": "Ga24In24Ti48As40O108", "method": "A stack is periodic, with two abrupt interfaces on InGaAs₂(001), and has no native oxide, interlayer, hydrogen or fixed charge. Both of the channel's faces end in Ga and In. The insulator has just enough extra anions to take the electrons of the faces' cut bonds. The channel is an unstrained, ordered cell of eight atoms, and not a random alloy. The insulator was melted and quenched between the faces by the learned potential PET-MAD, with every mass set to 25 u, under restraints that keep the channel whole, its back bonds free of anions, the anions apart and the film unpolarised. Then r²SCAN relaxed it for up to about eight steps at one k-point, with the channel's inner planes held, and lined up the two sides by the potentials at their atoms. The insulator's edges are medians over 6 cells of the glass alone, which PET-MAD quenched and r²SCAN relaxed. They are from PBE0 with 1/ε∞ of exact exchange, in one snapshot of PET-MAD's zero-point and 300 K vibrations. The channel's edges are HSE06's at r²SCAN's lattice, with the valence edge raised as spin–orbit coupling raises r²SCAN's. The code is our DFT code, but for the channel's lattice and spin–orbit shift and the glass's ε∞, which are VASP's.", "check_against_measurements": {"summary": "This method failed its check, against internal photoemission from one group on 12 channels and photoemission from seven groups on silicon. Between channels, a change in the insulator's conduction edge over the channel's valence edge was 0.68 eV off (root mean square), where 0.5 was allowed and predicting no change gives 0.70. A change of insulator was 0.69 eV off for electrons, against 0.64, and 0.87 for holes, against 0.92. Without silica, both were about twice as far off as predicting no change. Against internal photoemission, the conduction edges of insulators other than silica lay 0.5 eV too low on silicon, on average, and 0.5 eV too high on germanium. Barriers for holes were 0.7 eV too high on average, and Al₂O₃'s and HfO₂'s on silicon 0.9 to 2.3 eV too high. Nine of the alloy channels weren't compared, SiGe among them. The channel's gap, which the barrier for electrons subtracts, is unchecked, as are the density, the permittivity and the bonds.", "properties": {}}, "caveats": ["The potential feels no long-range field, and it sets where the ions near the interface end up, and so the interface's dipole. Melting eight pairs again in r²SCAN moved their mean barriers by up to 0.7 eV, and the standard errors leave that out.", "A stack has a gap if r²SCAN gives it over 0.3 eV at its one k-point. The others are averaged in, and the mean is unsound if they are the majority.", "By our own rule, a cell is partly crystallised if its cations' strongest Bragg peak is over half a perfect crystal's. Glassy ones have 0.15 to 0.4 of it, and some lie between.", "The hybrid's gaps of these glasses can miss those of real films by about 2 eV either way. Silica's is 9.9 eV against a measured 8.9 (Afanas'ev and Stesmans, 2000)."], "this_stack": {"electron_barrier_ev": 1.551, "hole_barrier_ev": 2.589, "r2scan_gap_at_one_k_point_ev": 1.498}, "mean_of_all_stacks": {"electron_barrier_ev": 1.386, "hole_barrier_ev": 2.753, "percent_with_a_gap": 100.0}, "partly_crystallised": false, "strongest_bragg_peak_of_the_cations": 0.244, "mean_atom_of_the_channel_faces": {"bonds_to_insulator_anions": 2.188, "bonds_to_insulator_cations": 0.125, "bonds_along_the_face": 0.0, "share_with_under_four_bonds": 0.0}, "largest_force_left_ev_angstrom": 0.052, "quench_ps": 13.8, "structure_from_learned_potential": {"lattice_angstrom": [[11.782, 0.0, 0.0], [0.0, 11.782, 0.0], [0.0, 0.0, 32.793]], "sites_fractional": [["Ga", 0.976, 0.9645, 0.4407], ["In", 0.2583, 0.2553, 0.4585], ["Ga", 0.9797, 0.4663, 0.4459], ["In", 0.2423, 0.758, 0.4431], ["Ga", 0.551, 0.998, 0.4593], ["In", 0.7351, 0.2431, 0.4534], ["Ga", 0.5265, 0.5136, 0.4476], ["In", 0.744, 0.7409, 0.4471], ["As", 0.1199, 0.3621, 0.4062], ["As", 0.3962, 0.1233, 0.4138], ["As", 0.1135, 0.8756, 0.3965], ["As", 0.3837, 0.6225, 0.406], ["As", 0.6184, 0.3728, 0.4036], ["As", 0.88, 0.1257, 0.4071], ["As", 0.6176, 0.8737, 0.4033], ["As", 0.8858, 0.6178, 0.4052], ["Ga", 0.9985, 0.2459, 0.3605], ["In", 0.2601, 0.0124, 0.3613], ["Ga", 0.9959, 0.7452, 0.3579], ["In", 0.2466, 0.4967, 0.3605], ["Ga", 0.495, 0.2469, 0.3617], ["In", 0.7516, 0.0019, 0.3594], ["Ga", 0.4958, 0.7493, 0.3598], ["In", 0.7512, 0.4987, 0.3588], ["As", 0.1151, 0.125, 0.3144], ["As", 0.385, 0.375, 0.3144], ["As", 0.1151, 0.625, 0.3144], ["As", 0.385, 0.875, 0.3144], ["As", 0.6151, 0.125, 0.3144], ["As", 0.885, 0.375, 0.3144], ["As", 0.6151, 0.625, 0.3144], ["As", 0.885, 0.875, 0.3144], ["Ga", 0.0, 0.0, 0.2694], ["In", 0.25, 0.25, 0.2694], ["Ga", 0.0, 0.5, 0.2694], ["In", 0.25, 0.75, 0.2694], ["Ga", 0.5, 0.0, 0.2694], ["In", 0.75, 0.25, 0.2694], ["Ga", 0.5, 0.5, 0.2694], ["In", 0.75, 0.75, 0.2694], ["As", 0.1151, 0.375, 0.2245], ["As", 0.385, 0.125, 0.2245], ["As", 0.1151, 0.875, 0.2245], ["As", 0.385, 0.625, 0.2245], ["As", 0.6151, 0.375, 0.2245], ["As", 0.885, 0.125, 0.2245], ["As", 0.6151, 0.875, 0.2245], ["As", 0.885, 0.625, 0.2245], ["Ga", 0.0, 0.25, 0.1796], ["In", 0.25, 0.0, 0.1796], ["Ga", 0.0, 0.75, 0.1796], ["In", 0.25, 0.5, 0.1796], ["Ga", 0.5, 0.25, 0.1796], ["In", 0.75, 0.0, 0.1796], ["Ga", 0.5, 0.75, 0.1796], ["In", 0.75, 0.5, 0.1796], ["As", 0.1151, 0.125, 0.1347], ["As", 0.385, 0.375, 0.1347], ["As", 0.1151, 0.625, 0.1347], ["As", 0.385, 0.875, 0.1347], ["As", 0.6151, 0.125, 0.1347], ["As", 0.885, 0.375, 0.1347], ["As", 0.6151, 0.625, 0.1347], ["As", 0.885, 0.875, 0.1347], ["Ga", 0.9996, 0.0007, 0.0882], ["In", 0.2486, 0.2469, 0.0889], ["Ga", 0.9934, 0.5077, 0.0919], ["In", 0.2508, 0.7491, 0.0876], ["Ga", 0.4915, 0.011, 0.0915], ["In", 0.7503, 0.2434, 0.0885], ["Ga", 0.5065, 0.4939, 0.0907], ["In", 0.7494, 0.7491, 0.0893], ["As", 0.122, 0.3968, 0.0497], ["As", 0.3756, 0.1235, 0.0396], ["As", 0.1076, 0.8654, 0.0402], ["As", 0.4109, 0.6331, 0.0477], ["As", 0.6023, 0.36, 0.0427], ["As", 0.9072, 0.1457, 0.0449], ["As", 0.6209, 0.8991, 0.0525], ["As", 0.8758, 0.6136, 0.043], ["Ga", 0.0147, 0.3241, 0.9938], ["In", 0.2588, 0.9759, 0.9962], ["Ga", 0.9708, 0.7501, 0.9961], ["In", 0.2729, 0.5072, 0.008], ["Ga", 0.464, 0.2687, 0.9923], ["In", 0.7791, 0.0034, 0.0104], ["Ga", 0.5186, 0.7803, 0.0067], ["In", 0.7492, 0.4719, 0.0001], ["O", 0.1901, 0.2929, 0.5919], ["O", 0.4041, 0.6263, 0.5234], ["O", 0.1178, 0.6834, 0.4773], ["O", 0.3736, 0.0265, 0.6108], ["Ti", 0.7635, 0.0321, 0.7926], ["Ti", 0.8688, 0.712, 0.7813], ["O", 0.9358, 0.034, 0.808], ["O", 0.004, 0.4915, 0.5032], ["O", 0.3552, 0.3794, 0.9725], ["O", 0.3998, 0.2437, 0.634], ["O", 0.2153, 0.9532, 0.5566], ["O", 0.6624, 0.2554, 0.8757], ["Ti", 0.9169, 0.7134, 0.8926], ["O", 0.4677, 0.9043, 0.8483], ["O", 0.2724, 0.0548, 0.8633], ["O", 0.7677, 0.2605, 0.5195], ["O", 0.9293, 0.9134, 0.5717], ["O", 0.0298, 0.7311, 0.7781], ["Ti", 0.3615, 0.9286, 0.5209], ["O", 0.3914, 0.0798, 0.5289], ["O", 0.7611, 0.9748, 0.8491], ["Ti", 0.7149, 0.3126, 0.8271], ["O", 0.4544, 0.24, 0.7214], ["O", 0.3801, 0.8334, 0.9837], ["Ti", 0.7399, 0.8453, 0.9423], ["O", 0.1741, 0.6457, 0.5599], ["Ti", 0.6286, 0.6001, 0.8172], ["O", 0.8826, 0.3308, 0.8117], ["O", 0.2176, 0.6286, 0.9642], ["O", 0.0282, 0.3411, 0.649], ["Ti", 0.9172, 0.3777, 0.9163], ["Ti", 0.3976, 0.9229, 0.7324], ["O", 0.0239, 0.1201, 0.6412], ["O", 0.2212, 0.2531, 0.9102], ["Ti", 0.9122, 0.0327, 0.6053], ["O", 0.3688, 0.6288, 0.7149], ["Ti", 0.8709, 0.3897, 0.5239], ["O", 0.8201, 0.8516, 0.7669], ["O", 0.5937, 0.6445, 0.4707], ["O", 0.2813, 0.8998, 0.4779], ["O", 0.4543, 0.0166, 0.6935], ["O", 0.0459, 0.9842, 0.7178], ["Ti", 0.7105, 0.1256, 0.5413], ["O", 0.0079, 0.972, 0.4972], ["Ti", 0.2681, 0.7075, 0.6854], ["O", 0.2992, 0.7327, 0.6285], ["Ti", 0.1224, 0.0403, 0.673], ["Ti", 0.6176, 0.6307, 0.9236], ["O", 0.6359, 0.8191, 0.8979], ["O", 0.6835, 0.8658, 0.7055], ["O", 0.7354, 0.4788, 0.808], ["Ti", 0.107, 0.158, 0.9237], ["Ti", 0.8701, 0.8793, 0.5193], ["O", 0.8651, 0.373, 0.4653], ["Ti", 0.7688, 0.6579, 0.5541], ["O", 0.017, 0.4856, 0.799], ["O", 0.0942, 0.6724, 0.8745], ["O", 0.0687, 0.4399, 0.7264], ["O", 0.6512, 0.7603, 0.8184], ["O", 0.8983, 0.7748, 0.6863], ["O", 0.9829, 0.2477, 0.9038], ["Ti", 0.125, 0.736, 0.8255], ["O", 0.3758, 0.8133, 0.5629], ["O", 0.355, 0.5049, 0.5847], ["O", 0.603, 0.4498, 0.7304], ["Ti", 0.5014, 0.3568, 0.7548], ["Ti", 0.9229, 0.9542, 0.8601], ["O", 0.4912, 0.8098, 0.7492], ["O", 0.572, 0.3293, 0.8024], ["O", 0.6479, 0.5085, 0.9514], ["O", 0.6071, 0.6645, 0.5609], ["O", 0.6349, 0.7421, 0.9716], ["O", 0.0602, 0.4394, 0.9521], ["Ti", 0.0554, 0.6326, 0.5211], ["O", 0.197, 0.0215, 0.9396], ["O", 0.5079, 0.8808, 0.4997], ["O", 0.4795, 0.1362, 0.848], ["O", 0.0044, 0.6908, 0.9443], ["O", 0.7669, 0.99, 0.5238], ["O", 0.8603, 0.644, 0.8344], ["Ti", 0.7456, 0.5131, 0.7296], ["O", 0.9971, 0.5695, 0.6463], ["O", 0.8698, 0.8631, 0.46], ["Ti", 0.3959, 0.4412, 0.5267], ["O", 0.2671, 0.8217, 0.9093], ["O", 0.8464, 0.9779, 0.6526], ["Ti", 0.6437, 0.8151, 0.7561], ["Ti", 0.5193, 0.2331, 0.8893], ["O", 0.5792, 0.1357, 0.5722], ["Ti", 0.6212, 0.8836, 0.849], ["Ti", 0.3572, 0.58, 0.7682], ["Ti", 0.2854, 0.9054, 0.6046], ["O", 0.3642, 0.4302, 0.7636], ["O", 0.8039, 0.1247, 0.5867], ["O", 0.1675, 0.9263, 0.6402], ["O", 0.7312, 0.1739, 0.8011], ["Ti", 0.3314, 0.7272, 0.9439], ["O", 0.1668, 0.1536, 0.4974], ["O", 0.0779, 0.1909, 0.9754], ["O", 0.7891, 0.5093, 0.5408], ["O", 0.2395, 0.4449, 0.6525], ["O", 0.0287, 0.1209, 0.568], ["O", 0.9733, 0.8216, 0.8433], ["O", 0.8083, 0.3975, 0.8772], ["Ti", 0.0909, 0.4655, 0.6701], ["O", 0.9559, 0.3416, 0.5669], ["O", 0.2129, 0.6272, 0.7896], ["O", 0.8494, 0.845, 0.989], ["O", 0.2341, 0.5006, 0.8996], ["O", 0.9071, 0.598, 0.7439], ["O", 0.2783, 0.8436, 0.71], ["O", 0.5172, 0.4318, 0.4951], ["O", 0.6098, 0.582, 0.8699], ["O", 0.022, 0.2171, 0.753], ["Ti", 0.9772, 0.0736, 0.7557], ["Ti", 0.3101, 0.3762, 0.9157], ["O", 0.8086, 0.6888, 0.6056], ["Ti", 0.8694, 0.6517, 0.6545], ["O", 0.9745, 0.5105, 0.8877], ["O", 0.7004, 0.9841, 0.9543], ["O", 0.6277, 0.9569, 0.7866], ["Ti", 0.3167, 0.6572, 0.5745], ["O", 0.0461, 0.0217, 0.8866], ["O", 0.2412, 0.1273, 0.6892], ["O", 0.836, 0.3837, 0.7332], ["Ti", 0.9602, 0.3571, 0.7625], ["Ti", 0.5385, 0.7176, 0.5172], ["O", 0.286, 0.3995, 0.4942], ["O", 0.9268, 0.7126, 0.533], ["O", 0.6273, 0.1165, 0.4823], ["O", 0.833, 0.052, 0.7375], ["O", 0.8671, 0.3558, 0.972], ["O", 0.8746, 0.8642, 0.9072], ["O", 0.1964, 0.863, 0.834], ["O", 0.1413, 0.6327, 0.7042], ["Ti", 0.1097, 0.0501, 0.5288], ["Ti", 0.8897, 0.4829, 0.8364], ["O", 0.7893, 0.6696, 0.9169], ["O", 0.4843, 0.598, 0.7979], ["O", 0.4033, 0.3073, 0.5608], ["Ti", 0.0698, 0.5865, 0.7536], ["Ti", 0.3925, 0.0248, 0.8294], ["Ti", 0.3922, 0.1544, 0.6821], ["Ti", 0.1939, 0.9453, 0.886], ["Ti", 0.3124, 0.3652, 0.612], ["Ti", 0.8302, 0.9081, 0.7002], ["O", 0.5019, 0.2047, 0.9439], ["O", 0.3579, 0.0108, 0.775], ["O", 0.733, 0.7705, 0.5132], ["O", 0.7616, 0.5624, 0.6788], ["Ti", 0.0429, 0.2594, 0.6017], ["O", 0.4318, 0.361, 0.8844], ["O", 0.7089, 0.6569, 0.7596], ["Ti", 0.1063, 0.5652, 0.9221], ["Ti", 0.4325, 0.1542, 0.5759], ["O", 0.4564, 0.6528, 0.9312]]}, "structure_after_r2scan": {"lattice_angstrom": [[11.782, 0.0, 0.0], [0.0, 11.782, 0.0], [0.0, 0.0, 32.793]], "sites_fractional": [["Ga", 0.9778, 0.9684, 0.4388], ["In", 0.2612, 0.2576, 0.4577], ["Ga", 0.9828, 0.4701, 0.4451], ["In", 0.2448, 0.7608, 0.4419], ["Ga", 0.5544, 0.0024, 0.4585], ["In", 0.7387, 0.248, 0.4526], ["Ga", 0.5287, 0.5184, 0.447], ["In", 0.7468, 0.7439, 0.4463], ["As", 0.1207, 0.3621, 0.4058], ["As", 0.4002, 0.1266, 0.4136], ["As", 0.1152, 0.8775, 0.3953], ["As", 0.3853, 0.6247, 0.4056], ["As", 0.6186, 0.3753, 0.4032], ["As", 0.8823, 0.1294, 0.4063], ["As", 0.6178, 0.8755, 0.4028], ["As", 0.8894, 0.6206, 0.4048], ["Ga", 0.9995, 0.2475, 0.3597], ["In", 0.2631, 0.0146, 0.3614], ["Ga", 0.9974, 0.7465, 0.3574], ["In", 0.2478, 0.4975, 0.3607], ["Ga", 0.497, 0.2487, 0.3612], ["In", 0.753, 0.0034, 0.3595], ["Ga", 0.4974, 0.7507, 0.3595], ["In", 0.753, 0.5005, 0.359], ["As", 0.1151, 0.125, 0.3144], ["As", 0.385, 0.375, 0.3144], ["As", 0.1151, 0.625, 0.3144], ["As", 0.385, 0.875, 0.3144], ["As", 0.6151, 0.125, 0.3144], ["As", 0.885, 0.375, 0.3144], ["As", 0.6151, 0.625, 0.3144], ["As", 0.885, 0.875, 0.3144], ["Ga", 0.0, 0.0, 0.2694], ["In", 0.25, 0.25, 0.2694], ["Ga", 0.0, 0.5, 0.2694], ["In", 0.25, 0.75, 0.2694], ["Ga", 0.5, 0.0, 0.2694], ["In", 0.75, 0.25, 0.2694], ["Ga", 0.5, 0.5, 0.2694], ["In", 0.75, 0.75, 0.2694], ["As", 0.1151, 0.375, 0.2245], ["As", 0.385, 0.125, 0.2245], ["As", 0.1151, 0.875, 0.2245], ["As", 0.385, 0.625, 0.2245], ["As", 0.6151, 0.375, 0.2245], ["As", 0.885, 0.125, 0.2245], ["As", 0.6151, 0.875, 0.2245], ["As", 0.885, 0.625, 0.2245], ["Ga", 0.0, 0.25, 0.1796], ["In", 0.25, 0.0, 0.1796], ["Ga", 0.0, 0.75, 0.1796], ["In", 0.25, 0.5, 0.1796], ["Ga", 0.5, 0.25, 0.1796], ["In", 0.75, 0.0, 0.1796], ["Ga", 0.5, 0.75, 0.1796], ["In", 0.75, 0.5, 0.1796], ["As", 0.1151, 0.125, 0.1347], ["As", 0.385, 0.375, 0.1347], ["As", 0.1151, 0.625, 0.1347], ["As", 0.385, 0.875, 0.1347], ["As", 0.6151, 0.125, 0.1347], ["As", 0.885, 0.375, 0.1347], ["As", 0.6151, 0.625, 0.1347], ["As", 0.885, 0.875, 0.1347], ["Ga", 0.0003, 0.9997, 0.0883], ["In", 0.2501, 0.2457, 0.0884], ["Ga", 0.9964, 0.506, 0.0909], ["In", 0.252, 0.7471, 0.0871], ["Ga", 0.4938, 0.0086, 0.0913], ["In", 0.753, 0.2411, 0.0888], ["Ga", 0.5066, 0.4939, 0.0901], ["In", 0.752, 0.7467, 0.0894], ["As", 0.1277, 0.3972, 0.0477], ["As", 0.3796, 0.1219, 0.0392], ["As", 0.1076, 0.862, 0.0393], ["As", 0.4129, 0.6317, 0.0455], ["As", 0.6039, 0.3577, 0.0427], ["As", 0.9114, 0.1462, 0.0452], ["As", 0.6252, 0.8978, 0.052], ["As", 0.878, 0.6129, 0.0417], ["Ga", 0.0183, 0.3283, 0.9917], ["In", 0.2605, 0.9737, 0.997], ["Ga", 0.9725, 0.7464, 0.9935], ["In", 0.2815, 0.5011, 0.0033], ["Ga", 0.4722, 0.2629, 0.9918], ["In", 0.7848, 0.0026, 0.0108], ["Ga", 0.5232, 0.7812, 0.0054], ["In", 0.7507, 0.4696, 0.9999], ["O", 0.1951, 0.3043, 0.5889], ["O", 0.4079, 0.631, 0.5214], ["O", 0.1176, 0.6913, 0.4766], ["O", 0.3797, 0.0283, 0.6064], ["Ti", 0.7743, 0.0431, 0.7912], ["Ti", 0.8789, 0.7246, 0.7826], ["O", 0.9492, 0.0417, 0.8063], ["O", 0.0058, 0.4983, 0.502], ["O", 0.3633, 0.3685, 0.968], ["O", 0.402, 0.246, 0.6317], ["O", 0.2184, 0.9576, 0.5542], ["O", 0.6628, 0.2605, 0.8742], ["Ti", 0.9239, 0.7214, 0.892], ["O", 0.4667, 0.8707, 0.8359], ["O", 0.3092, 0.0506, 0.8675], ["O", 0.7723, 0.2652, 0.5186], ["O", 0.9456, 0.9262, 0.5688], ["O", 0.0407, 0.7401, 0.7771], ["Ti", 0.3641, 0.9353, 0.5193], ["O", 0.3963, 0.0873, 0.5258], ["O", 0.7746, 0.983, 0.8462], ["Ti", 0.7184, 0.3224, 0.8261], ["O", 0.4617, 0.256, 0.7192], ["O", 0.384, 0.8345, 0.9822], ["Ti", 0.7463, 0.8549, 0.9403], ["O", 0.179, 0.6513, 0.5581], ["Ti", 0.6414, 0.6178, 0.8161], ["O", 0.8886, 0.3395, 0.8092], ["O", 0.2261, 0.6222, 0.959], ["O", 0.0334, 0.3533, 0.6478], ["Ti", 0.9209, 0.3773, 0.914], ["Ti", 0.4093, 0.9346, 0.7301], ["O", 0.0342, 0.133, 0.6395], ["O", 0.2143, 0.2445, 0.9094], ["Ti", 0.9228, 0.043, 0.603], ["O", 0.3795, 0.6409, 0.7133], ["Ti", 0.8717, 0.3967, 0.5231], ["O", 0.8358, 0.8637, 0.7652], ["O", 0.5946, 0.6506, 0.4697], ["O", 0.2892, 0.9036, 0.4753], ["O", 0.4621, 0.0295, 0.6907], ["O", 0.048, 0.9898, 0.7151], ["Ti", 0.7162, 0.129, 0.5402], ["O", 0.0095, 0.9779, 0.4949], ["Ti", 0.2769, 0.7182, 0.6844], ["O", 0.3041, 0.7399, 0.6271], ["Ti", 0.1284, 0.0498, 0.6713], ["Ti", 0.6259, 0.6351, 0.9231], ["O", 0.6392, 0.8417, 0.8956], ["O", 0.7032, 0.8766, 0.7036], ["O", 0.7414, 0.4892, 0.8055], ["Ti", 0.0999, 0.153, 0.924], ["Ti", 0.8766, 0.8833, 0.5178], ["O", 0.8674, 0.378, 0.4644], ["Ti", 0.7682, 0.6653, 0.5537], ["O", 0.0276, 0.4908, 0.7967], ["O", 0.1045, 0.673, 0.8726], ["O", 0.0759, 0.452, 0.724], ["O", 0.671, 0.7777, 0.8168], ["O", 0.9143, 0.7827, 0.6844], ["O", 0.9773, 0.2431, 0.9024], ["Ti", 0.1346, 0.7445, 0.8249], ["O", 0.3784, 0.8173, 0.5605], ["O", 0.3603, 0.5097, 0.5826], ["O", 0.6127, 0.4635, 0.7292], ["Ti", 0.5101, 0.3714, 0.753], ["Ti", 0.933, 0.9606, 0.8578], ["O", 0.5064, 0.8224, 0.7434], ["O", 0.577, 0.3359, 0.8003], ["O", 0.655, 0.5113, 0.9498], ["O", 0.6088, 0.672, 0.5605], ["O", 0.6379, 0.7507, 0.9682], ["O", 0.0666, 0.4359, 0.9491], ["Ti", 0.0574, 0.6388, 0.5203], ["O", 0.1967, 0.0188, 0.9401], ["O", 0.5123, 0.886, 0.4989], ["O", 0.5392, 0.0671, 0.8549], ["O", 0.0082, 0.6873, 0.9415], ["O", 0.7696, 0.9914, 0.5239], ["O", 0.8695, 0.648, 0.8346], ["Ti", 0.7575, 0.525, 0.7294], ["O", 0.008, 0.5811, 0.6428], ["O", 0.8714, 0.8678, 0.4588], ["Ti", 0.4012, 0.4457, 0.5252], ["O", 0.2772, 0.8214, 0.9067], ["O", 0.8652, 0.9867, 0.6514], ["Ti", 0.6581, 0.8274, 0.7538], ["Ti", 0.5361, 0.1983, 0.8907], ["O", 0.584, 0.14, 0.5706], ["Ti", 0.6225, 0.9031, 0.8475], ["Ti", 0.3686, 0.595, 0.767], ["Ti", 0.2889, 0.9097, 0.6026], ["O", 0.3739, 0.4456, 0.7623], ["O", 0.8099, 0.1312, 0.5856], ["O", 0.1712, 0.9366, 0.6379], ["O", 0.7397, 0.1847, 0.8004], ["Ti", 0.3387, 0.7277, 0.9429], ["O", 0.1708, 0.1527, 0.496], ["O", 0.0715, 0.1889, 0.9752], ["O", 0.7894, 0.5171, 0.5392], ["O", 0.2482, 0.4529, 0.651], ["O", 0.0339, 0.1342, 0.5666], ["O", 0.9786, 0.8247, 0.8412], ["O", 0.811, 0.4046, 0.8748], ["Ti", 0.0995, 0.4769, 0.6681], ["O", 0.9593, 0.3516, 0.5656], ["O", 0.2228, 0.6384, 0.7883], ["O", 0.8549, 0.8465, 0.9863], ["O", 0.2442, 0.4835, 0.8961], ["O", 0.9163, 0.6102, 0.7446], ["O", 0.2884, 0.8562, 0.7081], ["O", 0.5242, 0.4369, 0.4945], ["O", 0.618, 0.5949, 0.8683], ["O", 0.0337, 0.2264, 0.7504], ["Ti", 0.9878, 0.0833, 0.7541], ["Ti", 0.3166, 0.3556, 0.912], ["O", 0.814, 0.7014, 0.6044], ["Ti", 0.8802, 0.6623, 0.6524], ["O", 0.9887, 0.5011, 0.8836], ["O", 0.7112, 0.9939, 0.9533], ["O", 0.6394, 0.9695, 0.7827], ["Ti", 0.3216, 0.6628, 0.5728], ["O", 0.0598, 0.0257, 0.8832], ["O", 0.247, 0.1356, 0.6888], ["O", 0.8466, 0.3949, 0.7313], ["Ti", 0.9703, 0.3662, 0.7605], ["Ti", 0.5411, 0.7245, 0.516], ["O", 0.2925, 0.4038, 0.492], ["O", 0.93, 0.7214, 0.532], ["O", 0.6344, 0.1193, 0.4809], ["O", 0.8437, 0.0663, 0.7365], ["O", 0.8713, 0.3617, 0.9699], ["O", 0.8843, 0.8724, 0.9056], ["O", 0.2021, 0.8747, 0.8333], ["O", 0.1503, 0.6433, 0.7029], ["Ti", 0.1093, 0.0539, 0.5282], ["Ti", 0.8976, 0.4869, 0.8345], ["O", 0.7919, 0.6808, 0.9145], ["O", 0.4973, 0.6158, 0.7954], ["O", 0.409, 0.3121, 0.5592], ["Ti", 0.0793, 0.5962, 0.7528], ["Ti", 0.4117, 0.0065, 0.8286], ["Ti", 0.3977, 0.1667, 0.6816], ["Ti", 0.2107, 0.9504, 0.8866], ["Ti", 0.3183, 0.3718, 0.6103], ["Ti", 0.8506, 0.9177, 0.6992], ["O", 0.5231, 0.1935, 0.9457], ["O", 0.3744, 0.0205, 0.7742], ["O", 0.7356, 0.7743, 0.512], ["O", 0.7754, 0.574, 0.6785], ["Ti", 0.0485, 0.2718, 0.6004], ["O", 0.4276, 0.3045, 0.8792], ["O", 0.7204, 0.6698, 0.7585], ["Ti", 0.1181, 0.5568, 0.9172], ["Ti", 0.4373, 0.1586, 0.5735], ["O", 0.4635, 0.6555, 0.9296]]}, "definitions": "The barrier for holes is the channel's valence edge less the insulator's, and that for electrons is the insulator's conduction edge less the channel's. By our own rule, the glass's valence edge passes over one filled level for every 20 anions, which in oxides usually puts it 0.2 to 0.7 eV under the highest, and with nitrogen can put it further. Its conduction edge passes over up to as many empty levels that are spread over fewer than ten atoms.", "run_times": ["r²SCAN and HSE06 on the channel's crystal in our DFT code (8 atoms): 279 s on 16 vCPUs (AMD EPYC).", "melt, quench and vibrations of the glass with PET-MAD, 6 runs (105 atoms): 1,273 to 3,228 s each on 4 vCPUs (AMD EPYC, Intel Xeon).", "r²SCAN relaxation of the glass in our DFT code, 6 runs (105 atoms): 143 to 1,404 s each on 16 vCPUs (AMD EPYC, Intel Xeon).", "levels of the glass in our DFT code, once with HSE06 and twice with dielectric-dependent PBE0, 6 runs (105 atoms): 282 to 732 s each on 16 vCPUs (AMD EPYC).", "melt and quench of the insulator on the channel with PET-MAD, 10 runs (244 atoms): 633 to 1,778 s each on 16 vCPUs (AMD EPYC, Intel Xeon).", "r²SCAN relaxation of the stack in our DFT code, 10 runs (244 atoms): 227 to 1,178 s each on 16 vCPUs (AMD EPYC, Intel Xeon)."]}